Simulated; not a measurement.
{"formula": "LaBi3Mn4O12", "space_group": "Pm", "property": "magnetocrystalline anisotropy and orbital moments", "method": {"name": "r²SCAN with spin–orbit coupling, in the projected form, by second variation, without the spins' canting", "program": "dft", "known_error": "Our tests hardly cover such a crystal, and so don't give its error. r²SCAN has no unique form for spins that can tilt. On 60 random magnets with small cells, in the DFT code but with older PAW data and coarser k-meshes, the spin–orbit part in its multicollinear form, which we trust less, differed from the projected form's by a median of 21%, and had the other sign for 6."}, "notes": ["The anisotropy field is 2K/M, the magnetic hardness is √(K/μ₀M²), and the bound on the energy product is for a coercivity as large as that field.", "With so heavy an element, second variation can be a third off a self-consistent result.", "The anisotropy is for 0 K, and includes the dipolar energy. We haven't tested the orbital moments against measurements.", "An element's sites are numbered as they come in the structure.", "The remaining notes are on the crystal's structure and ground state.", "In our tests on oxides, the gap in r²SCAN with a U missed measured ones by 0.5 eV on average, and was about as often too wide as too narrow.", "r²SCAN+U can choose the wrong magnetic order, or give one to a crystal that really has none."], "caution": "Some of these results are doubtful; see the notes after them.", "structure": {"cell": {"a": 5.452, "b": 7.635, "c": 5.878, "beta": 90.28}, "sites": [["La", "1a", -0.0011, 0, -0.0049], ["Bi", "1a", 0.4787, 0, 0.4999], ["Bi", "1b", 0.4939, 0.5, 0.3665], ["Bi", "1b", 0.9777, 0.5, 0.8662], ["Mn", "2c", 0.4858, 0.252, 0.9324], ["Mn", "2c", 0.9862, 0.2506, 0.4349], ["O", "1a", 0.5635, 0, 0.9087], ["O", "1a", 0.8899, 0, 0.4121], ["O", "1b", 0.0803, 0.5, 0.46], ["O", "1b", 0.3894, 0.5, 0.9672], ["O", "2c", 0.1975, 0.2133, 0.751], ["O", "2c", 0.2724, 0.2048, 0.2533], ["O", "2c", 0.6976, 0.2928, 0.6153], ["O", "2c", 0.7745, 0.2936, 0.1138]], "relaxed_in": "r²SCAN+U (U = 1.7 eV on Mn)", "starting_structure": "a calculated one from the Alexandria database"}, "values": {"anisotropy_constant_MJ_per_m3": 0.51, "anisotropy_energy_meV_per_magnetic_atom": 0.19, "easy_axis": "[−0.03 0 1]", "hard_axis": "[1 0 0.03]", "direction_is_clear_of_the_known_error": null, "anisotropy_field_T": 1.7, "magnetic_hardness_parameter": 1.05, "bound_on_the_energy_product_kJ_per_m3": 116, "spin_magnetisation_T": 0.76, "orbital_moments_μB": {"spins along [−0.03 0 1]": {"Mn1": -0.017, "Mn2": -0.017, "O1": 0.003, "O2": 0.001, "O3": 0.001, "O4": 0.001, "O5": 0.001, "O7": 0.001}, "spins along b": {"Mn1": -0.008, "Mn2": -0.009, "O1": -0.003, "O2": -0.003, "O3": -0.004, "O4": -0.004, "O5": 0.003, "O7": 0.002}}}, "ground_state": {"method": "r²SCAN+U", "program": "dft", "energy_above_hull_meV_per_atom": 27, "magnetic_order": "ferromagnetic"}, "notes_on_the_results": {"notes": ["These values may be far off, even in sign, since it is an insulator whose Mn has 4 of one spin's d orbitals, and none of the other's, over 80% full.", "Spin–orbit coupling is added to the collinear state by second variation. In r²SCAN the spin moments within atomic spheres are Mn1 3.30, Mn2 3.32, O5 0.05, O6 0.05, O7 0.05, O8 0.06 μB. This calculation leaves out the U, so its moments and gap differ from the ground state's. Without spin–orbit coupling, and on a rough k-mesh, the gap is about 0.1 eV.", "The easiest direction comes out as [−0.03 0 1]. Spins along b cost 0.193 meV per magnetic atom more, and along [1 0 0.03], the hardest, 0.263. The barrier between the first two is K = 0.51 MJ/m³. In our tests on insulators semilocal functionals have missed by as much as this K, so which direction is easiest is in some doubt.", "In meV per magnetic atom, the energy along b less that along [−0.03 0 1] is made of +0.197 from spin–orbit coupling in second variation and −0.004 from the dipolar fields between the atoms (without a sample's shape). Half the change in each element's spin–orbit energy is La +0.004, Bi −0.021, Mn +0.211, O −0.011. That splits what two elements cause together equally between them, and would add up to the first part if second order were exact.", "Orbital moments are means over a site's atoms, projected on orthogonalised (Löwdin) atomic orbitals, in second variation, and positive where parallel to the atom's spin.", "The dipolar part is summed over the spin density of the run without spin–orbit coupling. It leaves out each atom's field on itself, taking an atom to be all the points that lie nearest to it. With touching spheres as the atoms, it would be +0.005 meV per magnetic atom, in place of −0.004.", "In its projected form, r²SCAN sees the spin density only along the direction that is being tested, so a tilt of the spins away from that direction has no exchange field. Symmetry lets the spins cant when they lie along some of these directions. The projected form leaves out the energy of that canting, which can exceed the whole anisotropy, and reverse its sign. Second variation in the multicollinear form, which includes canting but can also give an ion a false anisotropy, above all one of spin ½, doesn't hold here, since the spins respond too strongly in it.", "The finest k-mesh has 512 points, with a smearing of 0.05 eV. The directions are compared by their free energies at that smearing. The PAW data and the cutoff, of 594 eV, are the defaults of the DFT code.", "The remaining notes are on the crystal's structure and ground state.", "The gap depends on the magnetic order: on the k-points of the final runs in r²SCAN+U, an order with opposed spins at +11.2 meV per Mn has a gap about 1.0 eV wider than the given order's."]}, "run_times": {"this_property": ["r²SCAN single point (20 atoms, 64 k-points, spin-polarised): 60 s on 8 vCPUs (Intel Xeon).", "NumPy and SciPy, dipolar sum over the spin density: 17 s on 8 vCPUs (Intel Xeon).", "r²SCAN single point with force-theorem magnetic anisotropy, continued from the converged state, 3 runs (20 atoms, 64 k-points, spin-polarised): from 79 s to 8.5 min (512-point k-mesh for the non-self-consistent bands) on 8 vCPUs (Intel Xeon), summing to 16 min.", "Together these used 2.3 vCPU-hours."]}}